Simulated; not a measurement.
{"molecule": "Si(NMe2)2(OH)", "what": "The cross section and rate for the ionisation of bis(dimethylamido)(hydroxo)silicon by electrons, with its polarisability, in the gas", "formula": "C4H13N2OSi", "ligands": {"NMe2": "dimethylamido", "OH": "hydroxo"}, "about": "Each species is calculated as one molecule in vacuum, in its lowest form found. Molecules are chosen to fill series, and some have never been made.", "series": ["The ions of M(NMe2)2(OH), in the gas", "The ions of Si(OH)X2, in the gas", "The ions of Si(NMe2)2X, in the gas", "The ions of Si(NMe2)ₙ(OH), in the gas", "The ions of Si(NMe2)₃₋ₙ(OH)ₙ, in the gas"], "method": {"structure": "The lowest form found of the neutral, a doublet, from starts that the learned potential OrbMol-v2 proposed. It was relaxed in ωB97X-D3(BJ), in PySCF.", "cross_section": "The binary-encounter-Bethe (BEB) model of Kim and Rudd (Phys. Rev. A 50, 3954), a formula with no fitted constant, on the binding and kinetic energies of Hartree–Fock orbitals from PySCF 2.15.1. Those are in def2-TZVP. The level with the largest share (95%) of the orbital that ωB97X-D3(BJ)'s ion lacks is moved to ωB97M-V's vertical ionisation energy, as is any that lies above that, and the others keep Hartree–Fock's energies, which are often too deep. The rates depend strongly on those levels, so they're rougher than the peak. It's the total over all the ions that a collision gives, but leaves out excitation followed by autoionisation. Orbitals of like energies are listed together. Atoms beyond Ne have that basis uncontracted, and SBKJC core potentials, after Huo and Kim (Chem. Phys. Lett. 319, 576). Ionisation from those cores is left out.", "on_G₀W₀'s_levels": "The same sum, on ωB97X-D3(BJ)'s orbitals in that basis, with their binding energies from PySCF's G₀W₀ (density-fitted, by analytic continuation), and with no level moved. Each estimates a band of the photoelectron spectrum, without spin–orbit coupling, though beyond about 20 eV a real band often breaks up into satellites. Levels that DFT puts deeper than 40 eV only keep DFT's energies, and are marked so. A level's make-up is Löwdin's, in the free atoms' orbitals. Each spin has levels of its own, which only roughly stand for the ion's multiplets.", "dipole_and_polarisability": "ωB97M-V without its VV10 term, in PySCF, with all electrons in x2c-TZVPPall and diffuse functions. The polarisability is the electronic part alone, from the dipole in small static fields."}, "checks_against_measurements": ["On 13 measured peak cross sections of main-group molecules (etchants, CO2 and halides of Si, Ga, Ge and Sn), BEB on Hartree–Fock's levels is off by a mean of 1.54 Å² (20.6%), and it misses the limits that were set beforehand (20% in values, 50% in their differences, and 85% of those with the right sign). Its mean signed error is -9.8%, and its largest is 3.71 Å². Its differences between related molecules are 38% off, and 10 of the 11 that are clearly not zero have the right sign. On those 13, BEB on G₀W₀'s levels is off by 22.7%, and misses the limits too. On 7 more (alcohols, oxides of nitrogen and C2H2), which are too few to judge, the two are off by 12.5% and 20.6%, or 16.1% and 19.5% with a rough value for SiMe4.", "The rates, and the cross sections away from the peak, aren't checked.", "On 240 measured photoelectron bands up to 20 eV, of 50 small closed-shell molecules with no metal (matched in order), G₀W₀ is off by a mean of 0.24 eV (1.6%) and at most 1.0 eV, which passes the limit of 3% that was set beforehand. On 58 measured first bands of closed shells, many with heavy atoms, G₀W₀ is off by a mean of 0.15 eV (1.3%) and at most 0.5 eV, which passes the limit of 3% that was set beforehand. Radicals' aren't checked.", "On 16 measured polarisabilities (of hydrides, halides, three metallocenes and OsO4), ωB97M-V is off by a mean of 0.31 Å³ (3.6%), which passes the limit of 6% that was set beforehand, as do its trends. It had no case like this one, so this counts as unchecked."], "vertical_ionisation_energy_eV": {"ωB97M-V": 6.79, "PBE0-D3(BJ)": 6.89, "r²SCAN-D4": 6.82, "B2GP-PLYP-D3(BJ)": 6.8, "CCSD(T)": 6.81}, "Hartree–Fock_orbitals_[binding_eV,kinetic_eV,electrons]": [[8.2, 31.6, 1, "moved to the ionisation energy"], [9.6, 41.2, 3], [10.5, 36.1, 1], [13.1, 41.0, 2], [13.6, 38.8, 2], [13.9, 35.1, 4], [13.9, 48.7, 1], [14.3, 47.5, 1], [14.6, 27.8, 4], [15.1, 47.7, 1], [15.7, 47.6, 1], [16.1, 34.5, 3], [16.5, 31.1, 3], [16.9, 27.5, 2], [17.4, 29.6, 2], [17.9, 35.7, 2], [19.6, 40.9, 2], [22.7, 38.9, 2], [23.5, 35.0, 2], [25.7, 36.9, 4], [32.2, 46.9, 3], [32.7, 46.2, 1], [36.1, 70.3, 2], [306.0, 436.0, 8], [422.6, 601.8, 4], [559.0, 794.4, 2]], "BEB_cross_section_Å²": {"8 eV": 0.204, "10 eV": 0.601, "12 eV": 1.34, "15 eV": 2.74, "20 eV": 6.72, "30 eV": 13.1, "50 eV": 18.6, "70 eV": 19.9, "100 eV": 19.6, "200 eV": 15.7, "500 eV": 9.26, "1000 eV": 5.62}, "its_peak": {"eV": 77, "Å²": 20.0}, "BEB_rate_coefficient_for_Maxwellian_electrons_m³_per_s": {"kT = 2 eV": {"value": 8.3e-16, "with_the_methods'_highest_and_lowest_ionisation_energies": [8e-16, 8.3e-16]}, "kT = 3 eV": {"value": 4.8e-15, "with_the_methods'_highest_and_lowest_ionisation_energies": [4.7e-15, 4.8e-15]}, "kT = 5 eV": {"value": 2.7e-14, "with_the_methods'_highest_and_lowest_ionisation_energies": [2.6e-14, 2.7e-14]}, "kT = 10 eV": {"value": 1.3e-13, "with_the_methods'_highest_and_lowest_ionisation_energies": [1.3e-13, 1.3e-13]}}, "on_G₀W₀'s_levels": {"G₀W₀_levels_[binding_eV,kinetic_eV,electrons,make-up]": [[7.2, 32.5, 1, "32% Si 3p, 25% N 2p"], [8.7, 42.5, 3, "67% N 2p"], [9.4, 38.8, 1, "49% N 2p"], [12.0, 51.8, 2, "54% O 2p, 20% N 2p"], [12.5, 40.4, 2, "28% C 2p, 21% O 2p"], [12.6, 47.1, 1, "47% O 2p"], [12.9, 44.0, 1, "38% O 2p, 26% C 2p"], [13.1, 34.4, 4, "50% C 2p, 32% H 1s"], [13.8, 28.2, 4, "59% C 2p, 38% H 1s"], [13.8, 42.4, 1, "40% O 2p, 24% C 2p"], [14.1, 43.5, 1, "45% O 2p, 20% C 2p"], [15.1, 35.0, 4, "48% C 2p, 24% N 2p"], [15.4, 31.1, 2, "48% C 2p, 22% H 1s"], [15.6, 27.7, 2, "48% C 2p, 22% H 1s"], [16.0, 30.2, 2, "40% C 2p, 26% N 2p"], [16.5, 36.5, 2, "28% C 2p, 22% N 2p"], [18.0, 40.4, 2, "37% O 2p"], [20.2, 40.2, 2, "31% H 1s, 24% C 2s"], [20.9, 35.3, 2, "24% H 1s, 23% C 2s"], [22.9, 38.1, 4, "47% C 2s, 31% H 1s"], [27.6, 47.6, 4, "45% N 2s, 24% C 2s"], [30.9, 70.3, 2, "71% O 2s"], [280.0, 435.5, 8, "99% C 1s", "DFT's"], [391.6, 601.4, 4, "100% N 1s", "DFT's"], [522.6, 793.8, 2, "100% O 1s", "DFT's"]], "BEB_cross_section_Å²": {"8 eV": 0.109, "10 eV": 0.74, "12 eV": 1.6, "15 eV": 3.62, "20 eV": 8.46, "30 eV": 15.6, "50 eV": 21.4, "70 eV": 22.6, "100 eV": 22.0, "200 eV": 17.5, "500 eV": 10.2, "1000 eV": 6.19}, "its_peak": {"eV": 74, "Å²": 22.7}, "BEB_rate_coefficient_for_Maxwellian_electrons_m³_per_s": {"kT = 2 eV": 9.4e-16, "kT = 3 eV": 5.9e-15, "kT = 5 eV": 3.3e-14, "kT = 10 eV": 1.6e-13}, "agreement": "Its first level, at 7.23 eV, is 6% above ωB97M-V's vertical ionisation energy. Its peak is 13% above that on Hartree–Fock's levels, and its rate at kT = 3 eV is 21% above theirs."}, "in_ωB97M-V": {"dipole_moment_D": 0.81, "mean_polarisability_Å³": 15.8}, "atoms_in_ωB97X-D3(BJ)_Å": "Si 0.000 0.000 0.000; C 1.476 -0.911 2.153; N 0.223 -0.366 1.664; C -0.867 -0.481 2.617; H 1.378 -1.976 2.434; H 2.254 -0.829 1.381; H 1.819 -0.358 3.048; H -1.785 -0.050 2.199; H -0.623 0.065 3.547; H -1.061 -1.536 2.890; C 2.064 1.856 0.199; N 1.421 0.794 -0.555; C 1.990 0.579 -1.871; H 3.134 1.634 0.370; H 1.578 1.973 1.178; H 2.002 2.825 -0.333; H 1.462 -0.239 -2.384; H 3.060 0.303 -1.804; H 1.919 1.485 -2.504; O -1.400 0.909 0.013; H -1.818 1.035 -0.845", "run_times": ["ωB97X-D3(BJ) relaxations of a neutral species, with its vibrations, and its single points in four functionals and with spin–orbit coupling, and its ions at that structure, its Hartree–Fock orbitals and its dipole in small fields, in PySCF (21 atoms): 1,911 s on 8 vCPUs (AMD EPYC).", "ωB97X-D3(BJ) single points of a neutral and its cation, with the neutral's Hartree–Fock orbitals and G0W0 levels, in PySCF (21 atoms): 152 s on 8 vCPUs (AMD EPYC)."]}